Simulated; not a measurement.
{"formula": "Na2IrO3", "space_group": "C2/m", "property": "relaxed structure and ground state", "method": {"name": "revPBE", "program": "dft", "in_general": "The crystal is relaxed with density functional theory in a plane-wave PAW code, using revPBE, a GGA functional, with spin. DFT starts from a learned potential's guess (PET-MAD or PET-OMat) where that lies near the starting structure, and from the starting structure too where the guess goes far. A few collinear magnetic orders are tried wherever a moment survives, and the relaxation keeps the starting symmetry unless such an order lowers it. All this is at 0 K, for perfectly ordered crystals, without zero-point energy, spin–orbit coupling, a Hubbard U or long-range dispersion forces.", "caveats": ["The ground state's runs didn't search the filling of the open d or f shell, so a state of lower energy, perhaps with a gap, may have been missed."]}, "caution": "Some of these results are doubtful; see the notes after them.", "structure": {"cell": {"a": 5.578, "b": 9.649, "c": 5.72, "beta": 109.47}, "sites": [["Na", "2a", 0, 0, 0], ["Na", "2d", 0, 0.5, 0.5], ["Na", "4g", 0, 0.3384, 0], ["Ir", "4h", 0, 0.1669, 0.5], ["O", "4i", 0.1984, 0, 0.7037], ["O", "8j", 0.2455, 0.1862, 0.2993]], "relaxed_in": "revPBE", "starting_structure": "a calculated one from the Materials Project", "before_relaxation": {"space_group": "C2/m", "cell": {"a": 5.477, "b": 9.47, "c": 5.533, "beta": 109.67}, "sites": [["Na", "2a", 0, 0, 0], ["Na", "2d", 0, 0.5, 0.5], ["Na", "4g", 0, 0.3405, 0], ["Ir", "4h", 0, 0.1669, 0.5], ["O", "4i", 0.204, 0, 0.709], ["O", "8j", 0.2453, 0.1843, 0.2928]]}}, "values": {"volume_Å3_per_atom": 12.1, "density_g_per_cm3": 6.55, "formation_energy_eV_per_atom": -1.063, "band_gap_eV": 0.0, "magnetic_order": "antiferromagnetic", "net_spin_moment_μB_per_formula_unit": 0.0, "largest_atomic_spin_moment_μB": 0.45}, "notes_on_the_results": {"notes": ["Relaxed Na₂IrO₃: space group C2/m, 12 atoms in the primitive cell, 12.10 Å³ per atom, 6.55 g/cm³", "Neighbours: Na1 has 6 O (2 at 2.31 and 4 at 2.54 Å) [NaO₆ octahedron, uneven bonds, angles 78 to 102°]. Na2 has 6 O at 2.34 Å [NaO₆ octahedron, angles 80 to 100°]. Na3 has 6 O (2 at 2.32, 2 at 2.50 and 2 at 2.57 Å) [NaO₆ octahedron, uneven bonds, angles 77 to 103°]. Ir has 6 O (2 at 2.06, 2 at 2.07 and 2 at 2.08 Å) [IrO₆ octahedron, angles 78 to 95°]. O1 has 2 Ir at 2.08 Å (102° apart) and 4 Na (1 at 2.31, 1 at 2.34 and 2 at 2.50 Å). O2 has 2 Ir at 2.06 and 2.07 Å (102° apart) and 4 Na at 2.32 to 2.57 Å. The shortest Na–Na distance is 3.12 Å, Na–Ir 3.21 Å and Ir–Ir 3.22 Å.", "Formation energy: −1.063 eV per atom, from bcc Na (space group Im-3m), fcc Ir (space group Fm-3m) and O₂ molecules.", "Magnetism: undecided, since the lowest states are too close to rank with confidence. One has a net moment of 1.0 μB per formula unit, and the results here are for another, which is antiferromagnetic, with no net moment. Spins are parallel out to 5.57 Å, and opposed in all of the Ir–Ir pairs at 5.70 Å and in all at 5.72 Å. The spins form alternating (001) layers, 5.4 Å apart. The moments within atomic spheres, whose radii are about 0.4 of each atom's shortest bond and so grow with it, are Ir ±0.45, O1 ±0.10, O2 ±0.11 μB.", "This is the lowest state found from 14 collinear starts. On the structure relaxed from parallel spins, rougher runs with fewer k-points give the states these energies in meV per Ir, by the share of Ir–Ir pairs that are opposed: this order (none at 3.22 Å and all at 5.70 Å), −0.6; parallel, 0; 1/3 at 3.22 Å and all at 5.70 Å, +23; 1/3 at 3.22 Å and none at 5.70 Å, +24. With the full k-points, and relaxed only where that promised a gain, this state lies 1.1 meV per Ir below parallel spins. Relaxing this order promised next to no gain, so its structure is the one to which the parallel start relaxed. The list leaves out further states, from +25 up.", "Band gap (revPBE): none, or under 0.05 eV, as the valence and conduction bands touch or nearly do. The density of states at the Fermi level, averaged over about 0.1 eV, is 0.31 per eV per atom."]}, "run_times": {"this_calculation": ["revPBE single point, 9 runs (12 atoms): from 6 s (135 k-points, light settings) to 9 s (192 k-points, spin-polarised, light settings) on 4 vCPUs (AMD EPYC), summing to 74 s.", "revPBE single point, 13 runs (spin-polarised): from 5 s (24 atoms, 80 k-points, light settings) to 15 s (24 atoms, 300 k-points) on 16 vCPUs (AMD EPYC), summing to 1.8 min.", "revPBE relaxation (12 atoms, 288 k-points, spin-polarised, 7 steps): 11 s on 16 vCPUs (AMD EPYC).", "revPBE single point (12 atoms, 135 k-points, spin-polarised, light settings): 47 s on 4 vCPUs (AMD EPYC).", "revPBE single point (12 atoms, 135 k-points, spin-polarised, light settings): 20 s on 16 vCPUs (AMD EPYC).", "revPBE single point with band energies (24 atoms, 300 k-points, bands at 247 k-points, spin-polarised): 31 s on 16 vCPUs (AMD EPYC).", "Together these used 54 vCPU-minutes."]}}